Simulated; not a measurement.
{"property": "core-level binding energies and their shifts (XPS)", "surface": "Ir(111), with a quarter layer of O in fcc hollows (2×2)", "species": "H2O (water), adsorbed whole. Its O is bonded to 1 Ir of the surface.", "structure_from": "r²SCAN+rVV10 in our DFT code relaxed it, after a search with a learned potential. It's the lowest structure found in which the adsorbate stays whole, and its reactions, which may lead lower, weren't searched for. In that functional it lies at -0.90 eV from the clean slab and the free adsorbate.", "series": ["Core levels after adsorption of the hydrides of C, N, O and F on Ir(111), with a quarter layer of O in fcc hollows (2×2), changing the element", "Core levels after adsorption of the hydrides of group 16 on Ir(111), with a quarter layer of O in fcc hollows (2×2), changing the element", "Core levels after adsorption of water and the alcohols, ROH, on Ir(111), with a quarter layer of O in fcc hollows (2×2), changing the group R", "Core levels after adsorption of OHx on Ir(111), with a quarter layer of O in fcc hollows (2×2), changing the number of H", "Core levels after adsorption of oxidants on Ir(111), with a quarter layer of O in fcc hollows (2×2), changing the oxidant", "Core levels after adsorption of H2O on metals with adsorbed O, changing the metal, with its usual cover of O"], "slab": "The slab was cut from the bulk crystal, with 4 atomic layers. The lowest 2 are held at the bulk's places. Here its cell has 64 Ir, 5 O and 2 H in all, on 1.02 nm², which makes 0.98 of the added species per nm².", "definition": "A binding energy is the energy that takes one electron out of that atom's core shell, with the other electrons relaxed and the nuclei held, as in the main line of an X-ray photoelectron spectrum (XPS). It counts from the Fermi level. For a shift from a gas, the clean face's work function is added. A shift is this line less the other, so that a positive one is a higher binding energy. Its initial-state part is the change in the depth of the shell's Kohn–Sham level without a hole, and its final-state part is the rest, which is negative where the hole is better screened. Satellites, multiplets and vibrations are left out.", "method": "Plane-wave PAW DFT in VASP 6.6.1, in r²SCAN, RPBE and PBEsol, all on that one structure, with a cutoff of 450 eV, real-space projectors, Gaussian smearing of 0.15 eV, a shifted 3×3 mesh, and the Coulomb kernel cut off across the vacuum. The PAW files are Ir, O and H. Each energy is the difference of two self-consistent total energies, with and without the hole (ΔSCF). The hole is spherical and has no spin, and the rest of the core is frozen. The runs have no spin. The electron goes to the Fermi level. Our own classical correction, for a charge and its mirror image with the calculated dipole, takes out the repulsion of the hole's periodic images. Charges are Bader's, from critic2, and count the hole's own. They're only a rough guide to a shift, since a hole makes its atom's basin swell, and the border between two atoms of one element moves easily. So a species' gain of Bader electrons overstates what the hole draws from the slab, most of all where its atom is bonded to the surface. A bond here is a distance within about 0.4 Å of the sum of two covalent radii.", "scale": "The calculation gives only differences, so each functional is made to match one measured line of each element, which no shift depends on: O 1s at 539.9 eV in H2O gas (as given by Ozaki et al., 2016); Ir 4f7/2 at 60.8 eV from the Fermi level in iridium (as given by the X-Ray Data Booklet).", "known_errors": "Our lab check was on faces of metals, clean and with atoms or small molecules. r²SCAN missed 19 measured shifts of the substrate's own top atoms by 0.07 eV on average, or 20% of their mean size (RPBE by 0.06 eV and PBEsol by 0.06 eV), and by 0.1 at most, and had the right sign in 15 of the 15 of 0.2 eV or more. It missed 34 binding energies by 0.20 eV on average, or 0.05% (RPBE by 0.26 eV and PBEsol by 0.27 eV), and by 0.7 at most. In a change of those from one species or surface to another it missed by 0.29 eV, or 23% of the changes' mean size. That met our own marks. On the molecules by which we chose the PAW files, r²SCAN's shifts differed on average from those of all-electron PySCF, whose whole core relaxes, by 0.03 eV for O (2%; 8 molecules; 0.05 eV in the final-state part alone). No all-electron calculation has tested the frozen core of Ir. In tests on Al, Cu or Ru, a line moved by 0.02 eV on average and 0.07 at most with the holes twice as far apart, at the same coverage (6 holes, in PBEsol); by 0.01 eV on average and 0.02 at most with a finer k-mesh (6 holes, in PBEsol); by 0.04 eV on average and 0.14 at most with a cutoff of 600 eV and exact projectors (6 holes, in r²SCAN). At the top of a tall species the holes' distance moved one by 0.11 eV. No thicker slab of a metal was tested. No shift of a surface species from a free molecule was checked against measurements, and such a one also has the error of the face's vacuum level. The lines are for this coverage, and include the field of the species in the other cells. In three PBEsol tests outside metals, a quarter of the coverage moved a line by 0.14 to 0.37 eV, or 14 to 27% of the species' change to the vacuum level. A line also depends on its structure: bonds 0.02 Å shorter moved one molecule's Hf 4f by 0.22 eV.", "substrate": {"about": "Its own lines are of a hole in a supercell of 64 atoms of the bulk crystal, at the slab's calculated lattice. The scales' crystals have lattices of their own, so even a pure metal's line can differ a little from the one that sets its scale.", "binding_energy_eV": {"Ir 4f7/2": {"r²SCAN": 60.81, "RPBE": 60.81, "PBEsol": 60.81}}, "clean_face's_work_function_eV": {"r²SCAN": 5.71, "RPBE": 5.47, "PBEsol": 5.73}, "work_function_with_the_species_in_r²SCAN_eV": 5.12}, "lines": [{"line": "O 1s", "atom": "O1", "which_is": "O in H2O, bonded to 2 H, and to Ir of the surface", "atoms_like_it_with_itself": 1, "bond_lengths_ang": {"H": [0.97, 0.97], "surface Ir": [2.23]}, "height_over_the_clean_face's_outermost_heavy_atom_ang": 1.0, "binding_energy_eV": {"r²SCAN": 533.49, "RPBE": 533.48, "PBEsol": 533.42}, "shifts": [{"from": "free H2O's O bonded to 2 H", "eV": {"r²SCAN": -0.69, "RPBE": -0.95, "PBEsol": -0.75}, "initial-state_part_in_r²SCAN_eV": 3.03, "final-state_part_in_r²SCAN_eV": -3.72}], "in_r²SCAN": {"bader_charge_without_and_with_the_hole_e": [-1.23, -0.91], "species'_gain_of_bader_electrons_with_the_hole": 0.35, "correction_for_the_hole's_images_already_included_eV": -0.03}}, {"line": "Ir 4f7/2", "atom": "Ir2", "which_is": "surface Ir bonded to 9 Ir, and to O of the species", "atoms_like_it_with_itself": 1, "bond_lengths_ang": {"Ir": "2.69 to 2.73", "species O": [2.23]}, "height_over_the_clean_face's_outermost_heavy_atom_ang": -1.2, "binding_energy_eV": {"r²SCAN": 60.45, "RPBE": 60.44, "PBEsol": 60.47}, "shifts": [{"from": "the substrate's own line", "eV": {"r²SCAN": -0.36, "RPBE": -0.37, "PBEsol": -0.34}, "initial-state_part_in_r²SCAN_eV": -0.38, "final-state_part_in_r²SCAN_eV": 0.02}], "in_r²SCAN": {"bader_charge_without_and_with_the_hole_e": [0.11, -0.05], "correction_for_the_hole's_images_already_included_eV": 0.0}}], "agreement_of_the_functionals": {"shifts_whose_sign_they_agree_on": 2, "shifts_whose_sign_they_disagree_on": 0, "their_mean_span": "0.14 eV, or 27% of the shifts' mean size"}, "clean_face's_top_atoms'_binding_energies_in_r²SCAN_eV": ["O bonded to 3 Ir, 0.0 Å deep: 530.22", "Ir bonded to O and 9 Ir, 1.2 Å deep: 60.71", "Ir bonded to 9 Ir, 1.3 Å deep: 60.08", "Ir bonded to 12 Ir, 3.4 Å deep: 60.88"], "structure": {"about": "In Å, with z along the outward normal. The atoms with lines are numbered, and the rest of the species and the slab's nearest atoms follow.", "cell_ang": [[10.844, 0.0, 0.0], [-5.422, 9.391, 0.0], [0.0, 0.0, 20.0]], "atoms": ["O1 0.00 0.00 0.00", "Ir2 0.01 -0.09 -2.22", "H 0.78 0.53 0.24", "H -0.78 0.53 0.23", "O -2.68 1.46 -0.97", "O 2.69 1.47 -0.97", "Ir 0.01 -1.65 -4.42", "Ir 1.36 0.69 -4.43", "Ir -1.34 0.69 -4.44", "Ir 2.73 -0.15 -2.20", "Ir 1.31 2.31 -2.21", "Ir -1.42 -2.41 -2.20", "Ir -2.72 -0.16 -2.20", "Ir -1.30 2.31 -2.21", "Ir 1.43 -2.42 -2.20", "O 0.01 -3.21 -1.00"]}, "run_times": ["the ground state of a slab in VASP, in PBEsol and then RPBE and then r²SCAN (71 atoms): 1,887 s on 16 vCPUs (AMD EPYC).", "a core hole of a slab in VASP, in PBEsol and then RPBE and then r²SCAN, 2 runs (71 atoms): 1,970 to 2,661 s each on 16 vCPUs (AMD EPYC)."]}